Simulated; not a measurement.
{"formula": "ScHf2Zr8", "space_group": "P-1", "property": "orbital make-up of the electronic states", "method": {"name": "r²SCAN, with Löwdin's projections of the states", "program": "our DFT code", "known_error": "In our tests on 61 crystals, our DFT code and VASP agreed within 0.05 eV on a centre and 1 point on a share nine times in ten, but another choice of orbitals often changes a share by 10 to 60% of itself, and typically moves a centre by 0.1 eV, or by 0.3 for an early metal's d and 0.7 for a metal's p."}, "notes": ["Our DFT code projects the states on free atoms' orbitals, made orthogonal by Löwdin's method, and our own script averages over energy, so counts and shares are approximate.", "A shell's centre is the mean energy of the middle 80% of its filled states, over all its element's atoms, and its marks are the means around their 10% and 90% points. Its count includes its share of the bonds, so a formally empty shell has one too.", "Energies are from the Fermi level, and states are counted down to −17 eV. A shell may have gaps between its marks, so its centre is a mean and needn't be a level. Weight in a distant band can pull a mark far out, and the centre too.", "Densities of states are of both spins, and are converged to about 5%, except beside narrow peaks and in dips. Those at the Fermi level are averaged over about 0.1 eV, so beside a steep edge they take in its tail.", "The rest of the states lies in shells that aren't named, such as most elements' outer s, or in no orbital, as between the atoms. Most metals' empty p shells aren't projected on, so their neighbours' counts and shares take in part of that weight.", "The d shell of Sc is wide enough to take in part of the neighbours' states, so its weight in the filled states and at the Fermi level can be too high.", "These states are calculated without spin–orbit coupling, which would split Hf 5d."], "structure": {"cell": {"a": 5.377, "b": 5.76, "c": 8.512, "alpha": 92.32, "beta": 102.1, "gamma": 93.38}, "sites": [["Sc", "1a", 0, 0, 0], ["Hf", "2i", 0.4654, 0.3063, 0.1097], ["Zr", "2i", 0.0059, 0.468, 0.8204], ["Zr", "2i", 0.1638, 0.1041, 0.38], ["Zr", "2i", 0.2811, 0.6336, 0.5309], ["Zr", "2i", 0.4235, 0.1728, 0.7465]], "relaxed_in": "r²SCAN", "starting_structure": "a calculated one from the Alexandria database"}, "values": {"filled_shells": {"Sc 3d": {"electrons_per_atom": 1.7, "centre_eV": -1.18, "lower_mark_eV": -2.6, "upper_mark_eV": -0.3}, "Hf 5d": {"electrons_per_atom": 3.1, "centre_eV": -1.36, "lower_mark_eV": -2.6, "upper_mark_eV": -0.3}, "Zr 4d": {"electrons_per_atom": 3.1, "centre_eV": -1.37, "lower_mark_eV": -2.7, "upper_mark_eV": -0.3}}, "states_at_the_fermi_level_per_eV_per_atom": 1.11, "mean_states_per_eV_per_atom_in_ranges_from_the_fermi_level": {"−1.5 to 0 eV": 1.24, "−0.3 to 0 eV": 1.11, "0 to 0.3 eV": 1.16, "0 to 1.5 eV": 1.27}, "shares_at_the_fermi_level_percent": {"Zr 4d": 65, "Hf 5d": 15, "Sc 3d": 6, "the rest": 15}, "states_at_the_fermi_level_per_eV_per_atom_of_its_element": {"Sc 3d": 0.7, "Hf 5d": 0.89, "Zr 4d": 1.0}}, "ground_state": {"method": "r²SCAN", "program": "our DFT code", "energy_above_hull_meV_per_atom": 117, "magnetic_order": "none"}, "notes_on_the_results": {"notes": ["Within 1.5 eV of the Fermi level the density of states, per eV and atom and averaged over about 0.1 eV, is highest (1.48) at +0.70 eV. Within 1.5 eV of the Fermi level it is lowest (1.01) at the upper end of that range."]}, "run_times": {"this_property": ["Our DFT code, r²SCAN single point with density of states (11 atoms, 210 k-points, 1,248-point k-mesh for the density of states): 2.5 min on 16 vCPUs (Intel Xeon)."]}}